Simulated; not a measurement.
{"step": "Ru(CH2CHCHCH2)(PhEt)* → Ru(PhEt)* + CH2CHCHCH2*", "covered_by": "H*, 16 in the cell, or 10.1 a nm²", "abbreviations": {"PhEt": "ethylbenzene, C8H10"}, "face": "Ru(0001)", "about": "Part of a network of reactions for the thermal atomic layer deposition of Ru on itself. The slab was cut from the crystal at rev-vdW-DF2's lattice (a = 2.711, c = 4.276 Å), and is 6.4 Å thick, with its lowest 50% of atoms held. In rev-vdW-DF2's tests of this slab with Cl, CO and an adatom, a finer k-mesh than the energies' moved an energy of adsorption by up to 0.01 eV (0.5%), a wider cell (where the site was the same) by 0.01 eV (0.6%), and more held layers by 0.07 eV (3.3%), where the percentages are of those energies' mean size.", "method": "Plane-wave PAW DFT in our DFT code. rev-vdW-DF2 made the structures and vibrations, from starts that learned potentials proposed, and r²SCAN+rVV10, optB88-vdW and RPBE are single points on those structures. optB88-vdW is close kin to rev-vdW-DF2, so their agreement shows little. RPBE has no dispersion, so it binds large fragments too weakly, to the slab and to each other. A star marks what is adsorbed. Energies are electronic, with no zero-point energy unless they say so. PET-MAD ran with D3 dispersion. The slab is Ru100, with its lowest 50 atoms held, in a cell of 1.59 nm² by 25 Å, with a dipole correction. Its k-mesh is 2×2 shifted for structures and 3×3 shifted for energies, which are extrapolated from a Gaussian smearing of 0.2 eV. Each energy had a search for lower electronic states. rev-vdW-DF2's also tested for a magnet, and the other methods have spin only where it found one. In a bond or a structure the slab's atoms are marked (s) and the layer's (l), and z is from the slab's highest atom under the layer alone. Atoms count as bonded within 1.22 times the sum of their covalent radii plus 0.1 Å, and hollows of different stacking aren't told apart. Wavenumbers are with the slab held still, so by the reduced mass the stretch of a bond to one of its atoms is too low, by up to about half where that atom is much the lighter. The layer is held still too, so the stretch of a heavy atom's bond to one of its light atoms can be several times too low. The layer's copies are spectators, and whatever the equation names is added to them. Every structure has that same count, which stay whole on the slab but are arranged anew, and its energy is taken against the layer alone, as its own search arranged it, which needn't be the lowest way. What is added can squeeze the spectators into the rest of a small cell, which can cost more than on a wide face at this coverage. Only a metal atom that is added, bare or in a complex, may bond to spectators, and not if one of its ligands is their like. Any other bond to one counts as another species, and so as another step. Whether such a layer would form, or last at a process's temperature, isn't tested here. Each reactant and product is at its lowest found, in a cell of its own with the whole layer. But Ru(CH2CHCHCH2)(PhEt)* was sought by landing the free molecule, so a lower form may lie behind a barrier. A path may pass through such a form, and the values still count from the given one.", "the_layer_alone_in_rev-vdW-DF2": {"copies_by_their_bonds": {"H to 3 Ru": 16}}, "search": "The learned potential PET-MAD began 32 scans, tried tops in 176 further arrangements of the spectators, and refined the lowest. Another search began from a low pose of Ru(CH2CHCHCH2)(PhEt)* that DFT had relaxed. DFT tried only the lowest few paths, and a lower one may exist. Moves between sites, of the spectators too, are taken to be faster than the step.", "known_errors": ["Against 15 barriers of small molecules on Ru, Rh, Ir and NiAl, derived from measurements (three are those of functionals that match molecular beams, one of them RPBE), the mean absolute error was 0.41 eV (46% of the mean size) in rev-vdW-DF2, 0.50 (55%) in r²SCAN+rVV10, 0.35 (39%) in optB88-vdW and 0.16 (18%) in RPBE. On average rev-vdW-DF2 put the 7 from the gas 0.56 eV (77%) too low, the 5 splittings on the surface 0.29 eV (31%) too low and the 3 recombinations 0.28 eV (22%) too high. In rev-vdW-DF2, 29 differences between them of over 0.2 eV (0.87 on average) were 58% off, and 86% had the right sign. So rev-vdW-DF2 missed our pass mark (0.2 eV and 25%, with differences under 50% off and 85% right in sign). RPBE met it. Trends between faces are barely tested. No measured case had a halogen, a precursor or a large ligand, or was on Mo or a silicide.", "In all 26 whole reactions that were checked against tabulated enthalpies (of metal halides, carbonyls and RuO₄), all four methods put the way from the gaseous precursor to the film too far uphill, by a mean 1.6 to 1.9 eV a molecule (47% to 57% of the mean size). Their spread doesn't show this error, and how it's shared among the steps is unknown.", "That check is of clean faces. Among spectators only two values were checked, water's binding among O on Ru and CO's barrier to burning among O on Rh (with 0.44 of a layer, against the measured 0.5), and the mean absolute error was 0.18 eV (20% of the mean size) in rev-vdW-DF2, 0.33 (37%) in r²SCAN+rVV10, 0.18 (21%) in optB88-vdW and 0.27 (30%) in RPBE. These are too few for a pass.", "A lower arrangement may exist. A fragment that is no step's reactant has seldom had such a start.", "Of 161 random states and tops on covered faces, a search twice as long from another seed found one lower by over 0.1 eV for 29 (18%), by 1.12 eV at most, and only a higher one for 25. It found one for 1 of the 2 that had none.", "In 14 random cases with no spin in the narrower cells, VASP's r²SCAN+rVV10 gave the saddles' heights over their two ends within 0.008 eV of this program's on average (1.0% of their mean size), and 0.04 eV at worst."], "outcome": "The top is a saddle that was converged on DFT's forces, with a negative curvature along its mode. DFT relaxations from its two sides gave the structures before and after it. Those could stop at 0.05 eV/Å, so either may be a shelf and no true minimum. The saddle's mode hardly changes the reacting Ru–C distance, so it's mainly another motion, such as a turn, a slide or an approach to the slab.", "top_above_the_reactants_eV": {"covered": {"rev-vdW-DF2": 1.73, "r²SCAN+rVV10": 1.84, "optB88-vdW": 1.5, "RPBE": 1.58, "range": "0.34 eV, 20% of their mean size (0.34 eV without RPBE)"}, "clean": {"rev-vdW-DF2": 0.65, "r²SCAN+rVV10": 0.56, "optB88-vdW": 0.75, "RPBE": 1.2}}, "top_above_the_free_molecule_eV": {"covered": {"rev-vdW-DF2": -1.11, "r²SCAN+rVV10": -1.45, "optB88-vdW": -1.25, "RPBE": 1.6, "range": "3.05 eV, 226% of their mean size (0.34 eV without RPBE)", "signs": "differ, but only by RPBE's"}, "clean": {"rev-vdW-DF2": -2.87, "r²SCAN+rVV10": -3.45, "optB88-vdW": -2.66, "RPBE": 0.46}}, "rise_of_the_top_from_the_clean_face_eV": {"rev-vdW-DF2": 1.77, "r²SCAN+rVV10": 2.0, "optB88-vdW": 1.41, "RPBE": 1.14, "range": "0.86 eV, 54% of their mean size (0.59 eV without RPBE)", "signs": "agree"}, "entrance": "PET-MAD pressed the molecule through the layer onto the slab and lifted it off in several ways, and DFT relaxed only the highest point of the lowest one or two, with the height of its centre held and springs that keep its bonds from stretching far, which can raise it. A point whose layer then moved by over 0.8 Å is passed over, so the easiest way in may be lower. It lay 2.6 Å from the slab, and at -0.75 eV against the free molecule in rev-vdW-DF2. So no clear barrier over the gas was seen, but the potential may hide one further in.", "rates": {"about": "By transition-state theory, at kT/h over the highest in free energy of the top and the two sides, with no tunnelling, diffusion or count of equivalent paths. Where two fragments meet, a constant is per site, and is to be multiplied by both coverages. The adsorbate's atoms vibrate harmonically on a rigid slab, with imaginary modes and those under 50 cm⁻¹ raised to that, which understates the entropy of what is loosely bound. They leave out the layer's own vibrations and the entropy of its arrangements. The products apart have no energy here, so no rise to them is counted.", "°C": [200, 300, 400], "forward": {"rev-vdW-DF2_zero_point_change_to_the_top_eV": -0.04, "rev-vdW-DF2_prefactor_over_the_top_at_300_°C_per_s": "7.8e+13", "log10_rate_constant_per_s": {"rev-vdW-DF2": [-4.3, -1.0, 1.3], "r²SCAN+rVV10": [-5.5, -2.0, 0.4], "optB88-vdW": [-1.9, 1.0, 3.0], "RPBE": [-2.7, 0.3, 2.4], "range": [3.6, 3.0, 2.6], "range_without_RPBE": [3.6, 3.0, 2.6]}}, "from_the_gas": {"about": "Of an ideal gas that is trapped at every collision, and then either leaves or takes this step, on 15 sites a nm². It assumes a free way to where the path begins, which may be a ready hole in the layer, so the real chance may be orders of magnitude lower.", "collisions_per_site_and_s_at_10_Pa": [5000.0, 4500.0, 4200.0], "log10_chance_per_collision_if_the_way_in_is_free": {"rev-vdW-DF2": [0.0, 0.0, 0.0], "r²SCAN+rVV10": [0.0, 0.0, 0.0], "optB88-vdW": [0.0, 0.0, 0.0], "RPBE": [-21.3, -18.3, -16.1], "range": [21.3, 18.3, 16.1], "range_without_RPBE": [0.0, 0.0, 0.0]}}}, "in_rev-vdW-DF2": {"apart": {"Ru(CH2CHCHCH2)(PhEt)*": "Ru to 3 Ru; C to 1 Ru (×6)"}, "along_the_path": {"before": {"eV_against_the_top_on_the_structures_mesh": -0.72, "parting_Ru1–C7_Å": 2.24, "bonded": "Ru to 3 Ru; C to 1 Ru (×2); C to 2 Ru"}, "top": {"eV_against_the_top_on_the_structures_mesh": 0.0, "parting_Ru1–C7_Å": 2.98, "bonded": "Ru to 3 Ru; C to 1 Ru (×3)"}, "after": {"eV_against_the_top_on_the_structures_mesh": -0.29, "parting_Ru1–C7_Å": 4.04, "bonded": "Ru to 3 Ru; C to 1 Ru (×5)"}}, "at_the_top": {"bonds_to_the_slab_Å": {"Ru1–Ru(s)": [2.24, 2.56, 2.63], "C24–Ru(s)": [2.26], "C26–Ru(s)": [2.36], "C28–Ru(s)": [2.33]}, "own_bonds_Å": {"C2–C5": 1.36, "C5–C7": 1.45, "C7–C9": 1.35, "C12–C16": 1.53, "C16–C19": 1.5, "Ru1–C20": 2.2, "C19–C20": 1.42, "Ru1–C22": 2.15, "C20–C22": 1.45, "C22–C24": 1.47, "C24–C26": 1.43, "C19–C28": 1.42, "C26–C28": 1.45}, "bader_charge_e": -0.11, "bader_charges_e": {"Ru1": 0.21, "C2": -0.09, "C5": -0.04, "C7": -0.03, "C9": -0.03, "C12": 0.03, "C16": 0.04, "C19": 0.0, "C20": -0.14, "C22": -0.1, "C24": -0.09, "C26": -0.14, "C28": -0.12}, "work_function_eV": {"the_layer_alone": 5.28, "with_it": 4.19}, "wavenumbers_cm-1": "29i 52 63 72 74 83 93 106 121 129 136 168 172 189 207 252 260 275 296 331 341 398 429 477 524 530 566 569 622 694 700 711 751 760 788 854 869 873 882 889 901 936 951 960 967 1001 1030 1046 1057 1074 1085 1116 1150 1231 1250 1261 1293 1302 1303 1340 1361 1370 1383 1396 1414 1417 1439 1446 1454 1537 1593 2772 2866 2932 2952 2974 2995 3012 3013 3024 3037 3037 3038 3055 3082 3132 3143", "to_the_nearest_spectators_Å": ["H18–H(l) 2.33", "H6–H(l) 2.35", "H27–H(l) 2.37"], "structure_Å": "Ru1 0.00 0.00 1.79; C2 -0.57 -4.36 2.66; H3 -1.54 -4.81 2.45; H4 0.25 -5.05 2.84; C5 -0.48 -3.03 2.97; H6 -1.40 -2.44 2.88; C7 0.68 -2.34 3.51; H8 0.49 -1.32 3.88; C9 1.93 -2.83 3.63; H10 2.19 -3.84 3.31; H11 2.73 -2.23 4.04; C12 0.06 4.99 3.89; H13 0.93 5.52 4.30; H14 -0.25 5.55 2.99; H15 -0.75 5.04 4.63; C16 0.43 3.55 3.55; H17 0.89 3.05 4.43; H18 1.23 3.55 2.78; C19 -0.68 2.68 3.04; C20 -0.71 1.31 3.41; H21 -0.10 1.02 4.27; C22 -1.77 0.42 2.94; H23 -2.00 -0.46 3.55; C24 -2.92 1.02 2.26; H25 -3.89 0.55 2.45; C26 -2.92 2.42 1.99; H27 -3.91 2.94 2.05; C28 -1.75 3.24 2.29; H29 -1.91 4.32 2.39; Ru(s) 1.31 -1.26 -0.01; Ru(s) -0.08 1.27 -0.06; Ru(s) -1.48 -1.23 -0.01; Ru(s) -2.83 1.14 0.01; Ru(s) -1.42 3.48 -0.01; H(l) 1.25 5.06 0.99; H(l) -2.80 -1.97 1.05; H(l) -4.13 5.06 1.01"}}, "doubts": ["Some of these results are doubtful; see the notes after them."], "notes_on_the_results": {"doubts": ["Ru(CH2CHCHCH2)(PhEt)* has a ring that lies on the surface, and holds its Ru by only one carbon, so it's well on the way to splitting.", "Ru(CH2CHCHCH2)(PhEt)* on the clean face is 0.16 eV higher in rev-vdW-DF2 in the lowest pose found with no bond past the usual limit."]}, "run_times": ["a search for a fragment's layers with the learned potential PET-MAD (138 atoms): 2,236 s on 16 vCPUs (AMD EPYC).", "anneals by molecular dynamics, and relaxations with a learned potential, and not DFT (116 atoms): 110 s on one shared H100.", "relaxations with a learned potential, and not DFT (116 atoms): 1 s on one shared H100.", "rev-vdW-DF2 relaxation of a slab in our DFT code, 5 runs (116 atoms): 65 to 98 s each on 16 vCPUs (AMD EPYC).", "rev-vdW-DF2 single point on a slab in our DFT code, with a search for lower electronic states, 4 runs (116 to 145 atoms): 39 to 2,297 s each on 16 vCPUs (AMD EPYC, Intel Xeon).", "a search for a fragment's poses with the learned potential PET-MAD (129 atoms): 1,349 s on 16 vCPUs (AMD EPYC).", "a search for a step's saddles with the learned potential PET-MAD, 3 runs (129 to 145 atoms): 3,543 to 8,202 s each on 16 vCPUs (AMD EPYC).", "a search for a fragment's poses among spectators with the learned potential PET-MAD (145 atoms): 1,815 s on 16 vCPUs (Intel Xeon).", "rev-vdW-DF2 search for a saddle and its ends in our DFT code, with the learned potential PET-MAD choosing the steps, 2 runs (145 atoms): 1,669 to 16,775 s each on 16 vCPUs (AMD EPYC).", "r²SCAN+rVV10 single point on a slab in our DFT code, with a search for lower electronic states, 2 runs (116 to 145 atoms): 365 to 1,140 s each on 16 vCPUs (AMD EPYC, Intel Xeon).", "optB88-vdW single point on a slab in our DFT code, with a search for lower electronic states, 2 runs (116 to 145 atoms): 90 to 157 s each on 16 vCPUs (AMD EPYC).", "RPBE single point on a slab in our DFT code, with a search for lower electronic states, 2 runs (116 to 145 atoms): 61 to 415 s each on 16 vCPUs (AMD EPYC, Intel Xeon).", "rev-vdW-DF2 force constants of an adsorbate by finite differences in our DFT code, 5 runs (145 atoms): 1,254 to 5,376 s each on 16 vCPUs (AMD EPYC, Intel Xeon)."]}